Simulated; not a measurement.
{"formula": "CaZnAs", "space_group": "C2/m", "property": "refractive index and optical absorption", "method": {"name": "r²SCAN by independent particles, moved to HSE06's gap, without excitons, local fields, phonons or spin–orbit coupling", "program": "dft", "known_error": "In our tests on 54 crystals with direct gaps over 1.2 eV, it missed the refractive index measured below the gap by 3% on average, while Abbe numbers were about a quarter too high, and absorption near the edge was often only half the measured."}, "notes": ["Coordinates of k are in the reciprocal axes of the conventional cell."], "caution": "Some of these results are doubtful; see the notes after them.", "structure": {"cell": {"a": 10.035, "b": 4.213, "c": 6.537, "beta": 100.32}, "sites": [["Ca", "4i", 0.1211, 0, 0.2845], ["Zn", "4i", 0.3887, 0, 0.0662], ["As", "4i", 0.1743, 0, 0.7484]], "relaxed_in": "r²SCAN", "starting_structure": "a calculated one from the Open Quantum Materials Database"}, "values": {"refractive_index_at_long_wavelengths": 3.35, "electronic_permittivity": 11.2, "refractive_index_at_589_nm": 4.35, "refractive_index_at_589_nm_by_polarisation": {"at 6° from c": 3.95, "nearly perpendicular to the bc plane": 4.38, "along b": 4.67}, "birefringence_at_long_wavelengths": 0.199, "birefringence_at_589_nm": 0.721, "abbe_number": null, "onset_of_direct_absorption_at_1_per_μm_eV": 1.42, "onset_above_band_gap_eV": 0.64, "onset_of_direct_absorption_at_10_per_μm_eV": 2.06, "direct_absorption_at_589_nm_per_μm": 12, "efficiency_of_an_ideal_solar_cell_0.5_μm_thick_by_direct_absorption_percent": 14.9}, "ground_state": {"method": "r²SCAN", "program": "dft", "energy_above_hull_meV_per_atom": 80, "magnetic_order": "none"}, "notes_on_the_results": {"notes": ["Every transition is moved up by 0.15 eV, which makes the least direct gap 1.20 eV, as in HSE06. The band gap in HSE06 is 0.78 eV, and without phonons nothing is absorbed between the two.", "The transition across r²SCAN's least direct gap, at the zone-boundary point k = (1, 0, 0), is forbidden or nearly so: its Kane energy 2|p|²/m is under 0.01 eV. The first transition at that point whose mean Kane energy is 1 eV or more lies 0.81 eV higher.", "Some polarisation reaches 1 per μm at 1.33 eV, and at 1.66 eV all of them do, a spread of 0.33 eV. The first polarisation lies at 26° from a and the last along c, 72° apart.", "Up to 8 eV, the mean ε₂, smoothed by 0.1 eV, has peaks of 17 at 2.8 eV and 19 at 3.8 eV.", "Light of 589 nm lies above the direct gap, so the index there is the real part of a complex one, which we haven't tested and which can change fast with the wavelength. The mean index rises by 0.7690 from 656 to 486 nm, for an Abbe number of 4.4, which doesn't count, since the crystal absorbs at or near those wavelengths.", "Sunlight (AM1.5G) offers 56.0 mA/cm² above the band gap of 0.78 eV, of which a film 500 nm thick on a mirror, with no reflection at its front, absorbs 33.7 by direct transitions. With only the radiative loss of a perfect absorber with that gap, a film's efficiency would be 14.9%. With so indirect a gap a real film also absorbs with a phonon's help, as silicon does, and could be far more efficient.", "The onsets share the error of HSE06's gap. In our tests on 27 semiconductors to which it gave under 1 eV, HSE06 missed the measured gap by 0.2 eV on average.", "The remaining notes are on the crystal's structure and ground state.", "At its size, the gap in r²SCAN is typically 20 to 40% too narrow, by our tests, and can be under half the real one."]}, "run_times": {"this_property": ["HSE06 single point with band energies (6 atoms, 108 k-points, bands at 5 k-points): 14 s on 16 vCPUs (AMD EPYC).", "r²SCAN single point with independent-particle optics, 2 runs (6 atoms, 288 k-points): 21 s (1 k-point for the optics, 20 empty bands) and 9.3 min (36 empty bands, k·p interpolation between the k-points) on 4 vCPUs (AMD EPYC).", "Together these used 42 vCPU-minutes."]}}